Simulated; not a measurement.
{"formula": "Y8AuSe4S3", "space_group": "R-3m", "property": "relaxed structure and formation energy", "method": {"name": "r²SCAN", "program": "our DFT code", "known_error": "On compounds other than oxides and halides in our tests, it missed measured formation enthalpies by 0.06 eV per atom and volumes by 1.6% on average. Its competing phases and elements may have used any of our builds. Put on one zero, their energies agreed within 0.13 meV per atom in nine of ten, but about one magnetic run in fifty ended in another state."}, "notes": ["A learned potential took the relaxation's first steps, and DFT finished it. No distortion of lower symmetry was looked for, except any that an order of spins or orbitals brings, so the crystal may be unstable against one.", "The values with spin–orbit coupling rest on a further run, with no atom moved. All the others leave it out. In our tests on six compounds, our DFT code and VASP differed by 0.01 eV per atom on average in the coupling's effect on the formation energy.", "The hull is built from a list of measured and predicted phases of these elements, in the same method. Most of those were relaxed by a learned potential and then loosely by DFT, which in a few left the potential's cell as it was.", "In our tests the cohesive energies of 22 transition metals missed by 0.4 eV per atom on average, and a compound carries its elements' errors in proportion.", "The states at the Fermi level are averaged over about 0.1 eV.", "A label such as Y1 counts that element's sites, in the structure's order.", "The formation energy is relative to hcp Y (ferromagnetic in r²SCAN, unlike the real metal; the moments lower that metal by about 40 meV per Y atom), fcc Au, trigonal Se and orthorhombic S₈.", "Our list of phases has no other structure of this formula, so none was compared."], "structure": {"cell": {"a": 8.045, "c": 19.926}, "sites": [["Y", "6c", 0, 0, 0.2571], ["Y", "18h", 0.1654, 0.8346, 0.5881], ["Au", "3a", 0, 0, 0], ["Se", "3b", 0, 0, 0.5], ["Se", "9d", 0.5, 0, 0.5], ["S", "9e", 0.5, 0, 0]], "relaxed_in": "r²SCAN", "before_relaxation": {"source": "a calculated one from the Alexandria database", "space_group": "R-3m", "cell": {"a": 8.065, "c": 19.965}, "sites": [["Y", "6c", 0, 0, 0.2577], ["Y", "18h", 0.1634, 0.8366, 0.5876], ["Au", "3a", 0, 0, 0], ["Se", "3b", 0, 0, 0.5], ["Se", "9d", 0.5, 0, 0.5], ["S", "9e", 0.5, 0, 0]]}}, "values": {"formation_energy_eV_per_atom": -1.984, "energy_above_hull_meV_per_atom": 14, "cohesive_energy_eV_per_atom": 5.44, "band_gap_eV": 0.0, "states_at_fermi_level_per_eV_per_atom": 0.55, "unenhanced_sommerfeld_coefficient_mJ_per_K2_per_mol_of_atoms": 1.3, "density_g_per_cm3": 5.89, "volume_Å3_per_atom": 23.27, "magnetic_order": "none", "formation_energy_with_spin_orbit_eV_per_atom": -1.994, "band_gap_with_spin_orbit_eV": 0.0, "states_at_fermi_level_with_spin_orbit_per_eV_per_atom": 0.5, "dimensions_of_bonding": 3, "is_polar": false, "nearest_neighbours_Å": {"Y–S": 2.78, "Y–Au": 2.82, "Y–Se": 2.9}, "neighbours": {"Y1": "3 S at 2.78 Å and 3 Se at 2.94 Å [YS₃Se₃ octahedron, angles 86 to 93°]", "Y2": "2 S at 2.79 Å, 1 Au at 2.82 Å and 3 Se (1 at 2.90 and 2 at 2.92 Å)", "Au": "6 Y at 2.82 Å [octahedron]", "Se1": "6 Y at 2.90 Å", "Se2": "6 Y (4 at 2.92 and 2 at 2.94 Å)", "S": "6 Y (2 at 2.78 and 4 at 2.79 Å)"}, "shortest_distances_of_other_pairs_Å": {"Y–Y": 3.85}, "lowest_mixture_of_other_formulas": [{"formula": "Y6AuSe5", "space_group": "C2/m", "share_of_atoms": 0.6, "formation_energy_eV_per_atom": -1.874, "structure_is_from": "Alexandria"}, {"formula": "YS", "space_group": "Fm-3m", "share_of_atoms": 0.375, "formation_energy_eV_per_atom": -2.264, "structure_is_from": "the Materials Project"}, {"formula": "YAu", "space_group": "Cmcm", "share_of_atoms": 0.025, "formation_energy_eV_per_atom": -0.957, "structure_is_from": "the Materials Project"}], "energy_above_that_mixture_meV_per_atom": 14}, "notes_on_the_results": {"notes": ["Through its 3 Se and 3 S, Y1 shares edges with 12 Y, and corners with 6 Y (Y–S/Se–Y 180°). Through its 3 Se and 2 S, Y2 shares edges with 8 Y, and corners with 9 Y (Y–S/Se–Y 88 to 180°). That count leaves out Au.", "No lower state came from starting with parallel spins."]}, "run_times": {"relaxation_and_ground_state": ["The learned potential PET-MAD, first guess at the structure, which DFT may not use (16 atoms): 14 s on 4 vCPUs (AMD EPYC).", "Our DFT code, r²SCAN single point, 2 runs (16 atoms): 13 s (108 k-points, light settings) and 30 s (3×3×3 k-mesh, spin-polarised) on 4 vCPUs (Intel Xeon).", "Our DFT code, r²SCAN single point, 3 runs (16 atoms): from 11 s (108 k-points, spin-polarised, light settings) to 19 s (700 k-points) on 16 vCPUs (AMD EPYC), summing to 42 s.", "Our DFT code, r²SCAN relaxation (16 atoms, 5×5×5 k-mesh, 5 steps): 11 s on 16 vCPUs (AMD EPYC).", "Our DFT code, r²SCAN single point with band energies (16 atoms, 5×5×5 k-mesh, bands at 65 k-points): 16 s on 16 vCPUs (AMD EPYC).", "Our DFT code, r²SCAN single point with density of states (16 atoms, 4×4×4 k-mesh, 8×8×8 k-mesh for the density of states): 7 s on 16 vCPUs (AMD EPYC).", "Our DFT code, r²SCAN+SOC single point with density of states (16 atoms, 4×4×4 k-mesh, 8×8×8 k-mesh for the density of states): 40 s on 16 vCPUs (AMD EPYC).", "Together these used 35 vCPU-minutes."]}}